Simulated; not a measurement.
{"formula": "Hf2RhIrGe2", "space_group": "Pmc2_1", "property": "Mössbauer parameters", "of": {"nucleus": "193Ir"}, "method": {"name": "r²SCAN", "program": "dft", "known_error": "These runs use's own PAW data, which differ from the ground state's."}, "notes": ["Spin–orbit coupling is left out, which can move the gradients at and beside Hf and Ir. In our tests it moved some heavy elements' by next to nothing, and Bi's in Bi₂Se₃ by over half.", "Where the asymmetry is near 1, the signs and Vzz's axis say little."], "values": {"sites": {"Ir": {"isomer_shift_mm_per_s": -0.11, "quadrupole_splitting_mm_per_s": -1.49, "Vzz_1e21_V_per_m2": -8.74, "asymmetry": 0.83, "Vzz_axis": "at 55° to its shortest bond (to Ge)"}}}, "structure": {"cell": {"a": 3.996, "b": 7.534, "c": 6.529}, "sites": [["Hf", "2a", 0, 0.0603, 0], ["Hf", "2b", 0.5, 0.4385, 0.0456], ["Rh", "2a", 0, 0.3158, 0.3732], ["Ir", "2b", 0.5, 0.1842, 0.673], ["Ge", "2a", 0, 0.3682, 0.7573], ["Ge", "2b", 0.5, 0.1342, 0.2894]], "relaxed_in": "r²SCAN", "starting_structure": "a guess, made by putting other elements into another crystal's structure, and relaxing or resizing it with learned potentials"}, "ground_state": {"method": "r²SCAN", "program": "dft", "energy_above_hull_meV_per_atom": 0, "magnetic_order": "none"}, "notes_on_the_results": {"notes": ["The parameters are for atoms at rest. Velocities are for the γ ray of 73 keV. The splitting has the sign of eQVzz, for the ground level's tabulated quadrupole moment Q of +751 mb (Stone, IAEA, INDC(NDS)-0833, 2021).", "By Löwdin's projections in the DFT code, Ir's d orbitals hold 8.03 electrons, and dxy + dx²−y² − (dxz + dyz)/2 − dz² is +0.02, with z along the axis of Vzz. These counts move charge from anions to cations, so they compare only between sites with like neighbours, and to about 0.03 electron. A positive imbalance makes Vzz more positive, but uneven p orbitals, which aren't counted, often outweigh it.", "The isomer shift is against Ir metal, from the density at the nucleus by a straight line that is fitted to the measured shifts of 7 sites. So few sites make the known error itself unsure, and five of them are complex ions, which we calculated in salts of our own choice."]}, "run_times": {"this_property": ["r²SCAN single point with electric field gradients (12 atoms, 924 k-points): 94 s on 4 vCPUs (Intel Xeon).", "r²SCAN single point with electric field gradients on a coarser k-mesh as a check (12 atoms, 450 k-points): 46 s on 4 vCPUs (Intel Xeon).", "r²SCAN single point (12 atoms, 450 k-points): 96 s on 4 vCPUs (AMD EPYC).", "Together these used 16 vCPU-minutes."]}}